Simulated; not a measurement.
{"formula": "NiIr2Te4", "space_group": "Fd-3m", "property": "relaxed structure and formation energy", "method": {"name": "r²SCAN", "program": "our DFT code", "known_error": "On compounds other than oxides and halides in our tests, it missed measured formation enthalpies by 0.06 eV per atom and volumes by 1.6% on average. Its competing phases and elements may have used any of our builds. Put on one zero, their energies agreed within 0.13 meV per atom in nine of ten, but about one magnetic run in fifty ended in another state."}, "notes": ["A learned potential took the relaxation's first steps, and DFT finished it. No distortion of lower symmetry was looked for, except any that an order of spins or orbitals brings, so the crystal may be unstable against one.", "The values with spin–orbit coupling rest on a further run, with no atom moved. All the others leave it out. In our tests on six compounds, our DFT code and VASP differed by 0.01 eV per atom on average in the coupling's effect on the formation energy.", "The hull is built from a list of measured and predicted phases of these elements, in the same method. Most of those were relaxed by a learned potential and then loosely by DFT, which in a few left the potential's cell as it was.", "In our tests the cohesive energies of 22 transition metals missed by 0.4 eV per atom on average, and a compound carries its elements' errors in proportion.", "The formation energy is relative to ferromagnetic fcc Ni, fcc Ir and trigonal Te.", "Our list of phases has no other structure of this formula, so none was compared."], "structure": {"origin_choice": 2, "cell": {"a": 10.88}, "sites": [["Ir", "16c", 0, 0, 0], ["Ni", "8b", 0.375, 0.375, 0.375], ["Te", "32e", 0.2441, 0.2441, 0.2441]], "relaxed_in": "r²SCAN", "before_relaxation": {"source": "a guess, made by putting other elements into a known structure and scaling its cell", "space_group": "Fd-3m", "origin_choice": 2, "cell": {"a": 11.009}, "sites": [["Ir", "16c", 0, 0, 0], ["Ni", "8b", 0.375, 0.375, 0.375], ["Te", "32e", 0.2357, 0.2357, 0.2357]]}}, "values": {"formation_energy_eV_per_atom": -0.295, "energy_above_hull_meV_per_atom": 2, "cohesive_energy_eV_per_atom": 4.29, "band_gap_eV": 0.0, "states_at_fermi_level_per_eV_per_atom": null, "unenhanced_sommerfeld_coefficient_mJ_per_K2_per_mol_of_atoms": null, "density_g_per_cm3": 9.83, "volume_Å3_per_atom": 23.0, "magnetic_order": "none", "formation_energy_with_spin_orbit_eV_per_atom": -0.28, "band_gap_with_spin_orbit_eV": 0.0, "states_at_fermi_level_with_spin_orbit_per_eV_per_atom": null, "dimensions_of_bonding": 3, "is_polar": false, "nearest_neighbours_Å": {"Ni–Te": 2.47, "Ir–Te": 2.66}, "neighbours": {"Ir": "6 Te at 2.66 Å [IrTe₆ octahedron]", "Ni": "4 Te at 2.47 Å [NiTe₄ tetrahedron]", "Te": "1 Ni at 2.47 Å and 3 Ir at 2.66 Å"}, "shortest_distances_of_other_pairs_Å": {"Ir–Ir": 3.85}, "lowest_mixture_of_other_formulas": [{"formula": "IrTe2", "space_group": "Pnma", "share_of_atoms": 0.857, "formation_energy_eV_per_atom": -0.346, "structure_is_from": "the Materials Project"}, {"formula": "Ni", "share_of_atoms": 0.143}], "energy_above_that_mixture_meV_per_atom": 2}, "notes_on_the_results": {"notes": ["Through its 6 Te, Ir shares edges with 6 Ir, and corners with 6 Ni. Through its 4 Te, Ni shares corners with 12 Ir.", "The IrTe₂ in the mixture lies 37 meV per atom below a measured form, which is in space group P-3m1 (COD 9009106).", "No lower state came from starting with parallel or opposed spins.", "Its electrons could fill whole bands, but these overlap the next by at least 0.81 eV.", "No value is given for the states at the Fermi level or the Sommerfeld coefficient, since the states vary too steeply with energy there for an average to describe them."]}, "run_times": {"relaxation_and_ground_state": ["The learned potential PET-OMat, first guess at the structure, which DFT may not use (14 atoms): 6 s on 4 vCPUs (Intel Xeon).", "Our DFT code, r²SCAN single point, 8 runs (14 atoms): from 11 s (5×5×5 k-mesh, light settings) to 26 s (5×5×5 k-mesh, spin-polarised, light settings) on 4 vCPUs (AMD EPYC), summing to 2.4 min.", "Our DFT code, r²SCAN single point (28 atoms, 64 k-points, spin-polarised, light settings): 24 s on 16 vCPUs (Intel Xeon).", "Our DFT code, r²SCAN relaxation (14 atoms, 5×5×5 k-mesh, 5 steps): 13 s on 16 vCPUs (Intel Xeon).", "Our DFT code, r²SCAN single point with band energies (14 atoms, 5×5×5 k-mesh, bands at 47 k-points): 16 s on 16 vCPUs (Intel Xeon).", "Our DFT code, r²SCAN single point with density of states (14 atoms, 4×4×4 k-mesh, 8×8×8 k-mesh for the density of states): 13 s on 4 vCPUs (AMD EPYC).", "Our DFT code, r²SCAN+SOC single point with density of states (14 atoms, 4×4×4 k-mesh, 8×8×8 k-mesh for the density of states): 36 s on 16 vCPUs (Intel Xeon).", "Together these used 35 vCPU-minutes."]}}